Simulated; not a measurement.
{"formula": "LaPd2Zn10", "space_group": "Fmmm", "property": "optical response and colour of a metal", "method": {"name": "r²SCAN", "program": "dft", "known_error": "In our tests on 21 metals, its reflectance near 633 nm missed the measured one by 4 percentage points in the median, but by 19 to 28 in copper, TiN and AuAl₂, and in an earlier test by 38 in VN."}, "notes": ["The spectrum is that of independent particles, without local fields or spin–orbit coupling. The free electrons' damping isn't calculated, but taken as 0.1 eV. The transitions between bands are smeared by 0.1 eV, and their lifetimes, which would smooth peaks and dips, are left out.", "A reflectance is a flat surface's at normal incidence, and the colour is that of its mirror reflection in daylight. They and ε are means over polarisations. The film is free-standing and has that mean ε, and the sunlight is AM1.5G. The sphere is far smaller than the wavelength, and a value for a range is a mean over photon energy.", "r²SCAN misplaces the f levels of La, so the transitions from or to them are unreliable.", "The lowest plasmon is taken as the first energy at which ε₁ rises through zero with an ε₂ under 2, or under 5 if that zero is sharp. The strongest peak of energy loss can lie far higher. Over 8 eV ε₁ often grazes zero, so the plasmon can be many eV wide, and another zero could have counted. Its energy hasn't been tested against measurement."], "values": {"unscreened_plasma_energy_of_free_electrons_eV": 5.1, "least_unscreened_plasma_energy_over_polarisations_eV": 4.77, "polarisation_of_plasmon_and_onset": "along a", "lowest_plasmon_eV": 11.98, "interband_onset_eV": null, "reflectance_percent": {"450 nm": 64, "550 nm": 64, "633 nm": 67, "650 nm": 69}, "permittivity_at_633_nm": {"ε1": -11, "ε2": 15}, "interband_ε2": {"0.5 eV": 142, "0.75 eV": 79, "1 eV": 43, "1.25 eV": 28, "1.5 eV": 21, "2 eV": 15, "3 eV": 8.8, "5 eV": 6.3}, "plasmonic_quality_−ε1/ε2_at_633_nm": 0.71, "colour_CIELAB": {"L*": 84, "a*": 0, "b*": 1, "C*": 1}, "sunlight_absorbed_by_an_opaque_piece_percent": 27, "daylight_through_a_10_nm_film_percent": 24, "width_of_hyperbolic_range_eV": 0.0, "absorption_of_a_small_sphere_in_water_um2_per_um3": {"400 to 700 nm": 18, "700 to 1350 nm": 3.3}, "mean_interband_ε2_from_800_to_2500_nm": 55}, "structure": {"cell": {"a": 5.293, "b": 12.531, "c": 12.632}, "sites": [["La", "4a", 0, 0, 0], ["Pd", "8d", 0.25, 0, 0.25], ["Zn", "8e", 0.25, 0.25, 0], ["Zn", "16m", 0, 0.1129, 0.3868], ["Zn", "16m", 0, 0.1741, 0.1801]], "relaxed_in": "r²SCAN", "starting_structure": "a calculated one from the Alexandria database"}, "ground_state": {"method": "r²SCAN", "program": "dft", "energy_above_hull_meV_per_atom": 88, "magnetic_order": "none"}, "notes_on_the_results": {"notes": ["The free electrons' plasma energy is 5.10 eV (5.4 along a, 4.8 along b and 5.1 along c). The plasmon is given for light polarised along a, where the crystal conducts best. With the transitions between bands, the lowest plasmon lies at 11.98 eV, where that polarisation's ε₁ rises through zero and ε₂, with the free electrons' part, is 1.0.", "For light polarised along a, the ε₂ of the transitions between bands is already over 1 at 0.3 eV, the lowest energy that is looked at, so no onset is given. A clear window, in which it stays under 1 just above the plasmon, is looked for only where the plasmon lies under 5 eV.", "At 633 nm, by axis, ε is −6.1 + 17i along a, −15 + 14i along b and −12 + 14i along c. Depending on the polarisation, it reflects 59% along a, 73% along b and 68% along c, a contrast of 14 points.", "The absorption of a small sphere of it in water has no strong, clear peak between 0.5 and 5 eV, but rises to 81 μm² per μm³ by 5 eV. The sphere's plasmon needs ε₁ near −3.5 and a small ε₂."]}, "run_times": {"this_property": ["r²SCAN single point with independent-particle optics (13 atoms, 375 k-points, 170 bands, k·p interpolation between the k-points): 2.9 min on 4 vCPUs (Intel Xeon)."]}}